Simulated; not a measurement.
{"formula": "MgFeV(P2O7)2", "space_group": "P1", "property": "effective masses", "method": {"name": "r²SCAN+U without spin–orbit coupling or phonons, as the bare bands' conductivity masses, averaged over each edge's carriers at 300 K", "program": "The DFT code and BoltzTraP2 26.3.1"}, "notes": ["A carrier's mass is the harmonic mean over directions.", "The distance to the next band is the least at one k-point, among the states within 0.1 eV of the edge.", "The moments are held in their order, which a real crystal may have lost at 300 K. Another order, even of nearly the same energy, can halve or double a heavy mass.", "Values are capped at 50 mₑ. A heavier mass is only rough, and the interpolation's noise can make it far too light.", "These masses can depend strongly on the U, and with the same U two codes differed by a quarter in one of our tests. Real carriers in such a crystal may hop as small polarons, which are left out.", "The remaining notes are on the crystal's structure and ground state.", "In our tests on oxides, the gap in r²SCAN with a U missed measured ones by 0.5 eV on average, and was about as often too wide as too narrow.", "r²SCAN+U can choose the wrong magnetic order, or give one to a crystal that really has none."], "caution": "Some of these results are doubtful; see the notes after them.", "values": {"electron_mass_mₑ": "over 50", "electron_masses_by_direction_mₑ": {"at 18° from [110]": "over 50", "at 18° from the normal to the ab plane": "over 50", "at 18° from [1−10]": "over 50"}, "electron_density_of_states_mass_mₑ": 29, "effective_density_of_conduction_states_at_300_K_per_cm3": 4e+21, "distance_to_the_next_conduction_band_of_its_spin_eV": 0.0, "hole_mass_mₑ": "over 50", "hole_masses_by_direction_mₑ": {"at 9° from the normal to the bc plane": "over 50", "at 8° from [011]": "over 50", "at 19° from [01−1]": "over 50"}, "hole_density_of_states_mass_mₑ": 21, "effective_density_of_valence_states_at_300_K_per_cm3": 2.5e+21, "distance_to_the_next_valence_band_of_its_spin_eV": 0.27}, "structure": {"cell": {"a": 5.016, "b": 6.961, "c": 8.034, "alpha": 90.27, "beta": 90.23, "gamma": 106.42}, "sites": [["Mg", "1a", 0.0023, 0.0039, -0.0038], ["Fe", "1a", 0.8983, 0.6511, 0.671], ["V", "1a", 0.5144, 0.2258, 0.2016], ["P", "1a", 0.0956, 0.4466, 0.0059], ["P", "1a", 0.3194, 0.432, 0.5031], ["P", "1a", 0.4614, 0.8355, 0.9336], ["P", "1a", 0.9383, 0.0409, 0.4121], ["O", "1a", 0.1075, 0.0307, 0.2523], ["O", "1a", 0.1399, 0.5727, 0.5161], ["O", "1a", 0.1315, 0.2056, 0.533], ["O", "1a", 0.2308, 0.8799, 0.8328], ["O", "1a", 0.2533, 0.285, 0.0072], ["O", "1a", 0.3226, 0.6548, 0.0543], ["O", "1a", 0.4379, 0.4367, 0.3295], ["O", "1a", 0.5407, 0.4636, 0.6372], ["O", "1a", 0.6016, 0.0153, 0.0465], ["O", "1a", 0.6794, 0.1067, 0.3749], ["O", "1a", 0.7081, 0.7941, 0.8488], ["O", "1a", 0.8757, 0.4142, 0.1378], ["O", "1a", 0.8662, 0.8522, 0.5121], ["O", "1a", 0.9909, 0.4668, 0.8333]], "relaxed_in": "r²SCAN+U (U = 2.5 eV on Fe and 1 eV on V)", "starting_structure": "a calculated one from the Materials Project"}, "ground_state": {"method": "r²SCAN+U", "program": "dft", "energy_above_hull_meV_per_atom": 60, "magnetic_order": "antiferromagnetic"}, "notes_on_the_results": {"notes": ["Electrons: 170 mₑ at 18° from [110], 310 at 18° from the normal to the ab plane and 2500 at 18° from [1−10], with a harmonic mean of 320. Their density-of-states mass, with all bands and valleys, is 29.3 mₑ. At the edge's own wavevector, the next band of its spin lies 0.03 eV higher. Among the states within 0.1 eV of the edge, that vertical distance falls to zero.", "Holes: 120 mₑ at 9° from the normal to the bc plane, 260 at 8° from [011] and 700 at 19° from [01−1], with a harmonic mean of 220. Their density-of-states mass, with all bands and valleys, is 21.3 mₑ. At the edge's own wavevector, the next band of its spin lies 0.30 eV lower. Among the states within 0.1 eV of the edge, that vertical distance falls to about 0.27 eV.", "The gap of these bands, 1.54 eV, is well under HSE06's, 2.87, but HSE06 can overstate the gaps of such compounds, so either may be the nearer.", "The magnetic cell is twice as large as the crystal's primitive cell. That folds the bands, so the next band can be the same one, brought from another wavevector.", "A check of the slopes at some points suggests that the interpolation makes the electrons about 9% too heavy."], "on_the_method": {"known_error": "We have no test on magnets or on bands as narrow as its electrons' and holes', whose masses depend strongly on the functional and the U, and whose real carriers often hop as small polarons."}}, "run_times": {"this_property": ["r²SCAN+U single point with band energies, 5 runs (42 atoms, 80 k-points, spin-polarised): from 98 s (bands at 61 k-points) to 9.6 min (bands at 320 k-points) on 16 vCPUs, summing to 24 min.", "BoltzTraP2, band interpolation and Boltzmann transport (42 atoms, 12 bands, 61 irreducible k-points): 4 s on 4 vCPUs (Intel Xeon).", "Together these used 6.3 vCPU-hours."]}}